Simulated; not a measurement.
{"stack_from_the_bottom_up": "W-terminated WC(0001) | Cu(111)", "subject": "The electrical resistance and the adhesion of a clean, sharp join of two conductors, as at the floor of a via in a chip's wiring.", "series": ["Sharp joins with W-terminated WC(0001) (what changes is the other conductor, and with it the match of the lattices)", "Sharp joins with Cu(111) (what changes is the other conductor, and with it the match of the lattices)"], "method": {"structure": "Plane-wave PAW r²SCAN in our DFT code, at 0 K, with a smooth cutoff centred on 450 eV and no spin–orbit coupling. The slab has 41 atoms and 22 Å², with vacuum beyond it and a dipole correction. Its crystals share one plane lattice, at which each bulk was relaxed along the normal. Each lead's outer planes keep that bulk's spacing, and the upper ones move as one block. The rest was relaxed with 36 k-points in the plane and 0.2 eV of Gaussian smearing, without spin.", "search": "The learned potentials PET-MAD-XS and PET-MAD proposed forms, in 360 relaxations and short anneals. Those varied each crystal's translation and twin, and the number of each lead's atoms at its face (by whole formula units), which come from or go to its bulk. 2 of 2 independent searches ended within 0.01 J/m² of PET-MAD's lowest. r²SCAN relaxed 3 forms, and the lowest that kept both leads' crystals whole is given. The faces, their terminations and orientation, and the repeat were chosen, and not searched. The interfaces were kept sharp, so mixing and reaction weren't tried.", "resistance": "Landauer transmission at zero bias between two semi-infinite perfect crystals, from plane-wave PAW DFT in our DFT code, in r²SCAN, PBEsol, LAK (the meta-GGA of Lebeda, Aschebrock and Kümmel) and PBEsol+SOC (with spin–orbit coupling), all on one structure. The junction's potential comes from a slab of 85 atoms, with about 15 Å or more of each crystal, k-points that span 57 Å or more, Fermi–Dirac occupations at 300 K and no search for lower electronic states. Each crystal's potential comes from a bulk run of its own. The plane waves fade out smoothly around 450 eV in r²SCAN, 390 eV in PBEsol, 570 eV in LAK and 390 eV in PBEsol+SOC. The conductance per area, G, is averaged over the electrons' energies at 300 K, with the atoms at rest, and is summed over 1,317 inequivalent k-points in r²SCAN, which the program refined. With G₁ and G₂ the perfect crystals' ballistic conductances, the specific resistance is 1/G − (1/G₁ + 1/G₂)/2, a formula that takes the arriving electrons' directions to be randomised. 1 fΩ m² is 10⁻¹⁵ Ω m².", "adhesion": "The work of adhesion parts two materials. A bare lead is left with a perfect, pure face, for which any atoms come from or go to its bulk. Each half keeps the stack's plane lattice, and was shaken and relaxed by r²SCAN, with no search for reconstructions. The energies are single points with 80 k-points and 0.15 eV of smearing, extrapolated to none, each with a search for lower electronic states, which tries other magnetic orders in r²SCAN only. PBEsol and RPBE use r²SCAN's structures, scaled evenly to their own mean volume of the two leads."}, "checks_and_errors": {"resistance": "This method missed its lab check. On sharp joins of 27 pairs of elemental metals, the main method differed from the resistances measured in cold, mostly sputtered multilayers by a factor of 1.8 on average, with 16 too high, and several off by over threefold. A magnet counted by a quarter of the sum of its two spins' resistances. Without the 4 pairs that mix most in those samples the mean factor was 1.6. Where two pairs' measurements differ by over 75%, it ordered them rightly 83% of the time. Through a layer of h-BN it was many orders of magnitude under the one measurement, whose transferred sheet may not have been in clean contact. We found no usable measurement for a conducting liner, a residue or a compound's join. As a second code, SIESTA with TBtrans repeated 88 of our smaller junctions in PBEsol, on the same structures and by the same formula. Of those, 53 had a liner or residue, and 81 were drawn at random. It gave no result on 2 more. It hadn't finished 2 more. Our DFT code's whole resistance differed from SIESTA's by a median 1.9%, and by at most 17%.", "adhesion": "Works of adhesion missed our lab check, on 12 similar pairs, nearly all with Cu. Clean cells at 0 K differed from the measurements, most of which were made hot, by 99% of their size on average (10 too high).", "our_tests_of_these_stacks": "In 12 stacks, longer leads with refined k-points moved the resistance by under 4%, but by 9% through graphene. In eight, denser k-points moved the work by under 1%. Relaxing 4 Å more of each lead moved the work by up to 3%, and the resistance by up to 4% in six joins and by 5, 9 and 21% through three crystalline films. In 12 joins drawn at random, a search of twice the effort from another seed found a form over 0.01 J/m² lower once, by 0.02 J/m². Another orientation can change both values far more. ", "limits": "A real join is often rough, mixed or contaminated. A small repeat has no widely spaced misfit dislocations, and fixes the crystals' orientation and strain."}, "layers_in_r²SCAN": {"lower WC": {"crystal": "WC type", "surface_cells": 3, "principal_strains_in_the_plane_percent": [0.1, 0.1], "strain_along_the_normal_percent": 0.0}, "upper Cu": {"crystal": "fcc", "surface_cells": 4, "principal_strains_in_the_plane_percent": [-0.1, -0.1], "strain_along_the_normal_percent": 0.1, "least_angle_between_its_closest_rows_of_metal_atoms_and_those_of_the_crystal_below_deg": 30}, "atoms_added_to_the_lower_and_the_upper_lead's_perfect_face": [0, 0]}, "resistance": {"by_method": {"r²SCAN": {"specific_resistance_fOhm_m2": 18.3, "conductance_per_fOhm_m2": 0.04771, "perfect_crystal's_ballistic_conductance_per_fOhm_m2": {"lower WC": 0.221, "upper Cu": 1.12}, "percent_of_channels_reflected": {"lower WC": 78.4, "upper Cu": 95.7}, "percent_that_must_reflect_for_want_of_a_channel_at_the_same_wavevector_of_this_cell": {"lower WC": 11.0, "upper Cu": 82.0}, "program's_estimate_of_the_k_sum's_error_in_the_conductance_percent": 0.9}, "PBEsol": {"specific_resistance_fOhm_m2": 12.8, "conductance_per_fOhm_m2": 0.0654, "perfect_crystal's_ballistic_conductance_per_fOhm_m2": {"lower WC": 0.242, "upper Cu": 1.12}, "percent_of_channels_reflected": {"lower WC": 73.0, "upper Cu": 94.1}, "percent_that_must_reflect_for_want_of_a_channel_at_the_same_wavevector_of_this_cell": {"lower WC": 9.0, "upper Cu": 80.0}, "program's_estimate_of_the_k_sum's_error_in_the_conductance_percent": 0.9}, "LAK": {"specific_resistance_fOhm_m2": 30.0, "conductance_per_fOhm_m2": 0.03014, "perfect_crystal's_ballistic_conductance_per_fOhm_m2": {"lower WC": 0.186, "upper Cu": 1.12}, "percent_of_channels_reflected": {"lower WC": 83.8, "upper Cu": 97.3}, "percent_that_must_reflect_for_want_of_a_channel_at_the_same_wavevector_of_this_cell": {"lower WC": 16.0, "upper Cu": 86.0}, "program's_estimate_of_the_k_sum's_error_in_the_conductance_percent": 0.9}, "PBEsol+SOC": {"specific_resistance_fOhm_m2": 12.8, "conductance_per_fOhm_m2": 0.06442, "perfect_crystal's_ballistic_conductance_per_fOhm_m2": {"lower WC": 0.225, "upper Cu": 1.12}, "percent_of_channels_reflected": {"lower WC": 71.3, "upper Cu": 94.2}, "percent_that_must_reflect_for_want_of_a_channel_at_the_same_wavevector_of_this_cell": {"lower WC": 9.0, "upper Cu": 82.0}, "program's_estimate_of_the_k_sum's_error_in_the_conductance_percent": 0.8}}, "range_across_methods_as_percent_of_their_mean": 93.4, "what_it_adds_to_a_via_of_10_by_10_nm_in_r²SCAN_ohm": 183, "specific_resistance_if_the_join_scattered_every_electron_at_random_from_r²SCAN's_leads_fOhm_m2": 2.71}, "adhesion": {"lower WC | upper Cu": {"work_of_adhesion_J_m2": {"r²SCAN": 3.44, "PBEsol": 3.69, "RPBE": 2.77}, "work_functions_of_the_parted_faces_in_r²SCAN_eV": {"lower half": 5.07, "upper half": 4.86}}}, "other_low_forms": [{"r²SCAN_energy_over_the_given_form_J_m2": 0.019, "r²SCAN_specific_resistance_fOhm_m2": 18.1}], "bonds_and_charges_in_r²SCAN": {"lower WC | upper Cu": {"spacing_of_the_two_first_layers_A": 2.27, "their_ranges_of_heights_A": [0.0, 0.03], "pairs_of_the_two_materials": {"C-Cu": {"shortest_A": 3.69}, "W-Cu": {"shortest_A": 2.52, "within_3.32_A": {"per_nm2": 54.3, "mean_A": 2.87}}}, "atoms_at_the_interface": {"lower WC": {"W": {"atoms": 3, "mean_bader_charge_e": 0.92}}, "upper Cu": {"Cu": {"atoms": 4, "mean_bader_charge_e": -0.13}}}}, "the leads' deeper relaxed planes": {"lower WC": {"C": {"atoms": 6, "mean_bader_charge_e": -1.48}, "W": {"atoms": 3, "mean_bader_charge_e": 1.47}}, "upper Cu": {"Cu": {"atoms": 8, "mean_bader_charge_e": 0.0}}}, "net_bader_charge_e_per_nm2": {"lower WC": 2.3, "upper Cu": -2.3}}, "notes": ["In LAK: a crystal has few channels. "], "structure": {"about": "The relaxed slab. Its first 9 atoms and its next 8 are perfect crystal, which the lower and the upper lead continue.", "cell_A": [[5.0508, 0.0, 0.0], [-2.5254, 4.3741, 0.0], [0.0, 0.0, 33.0]], "atoms_A": [["W", 1.684, 2.916, 9.335], ["W", -0.842, 1.458, 9.335], ["W", 1.684, 0.0, 9.335], ["C", 0.0, 0.0, 7.917], ["C", 0.0, 2.916, 7.917], ["C", 2.525, 1.458, 7.917], ["W", 1.684, 2.916, 6.5], ["W", -0.842, 1.458, 6.5], ["W", 1.684, 0.0, 6.5], ["Cu", -0.428, 2.215, 23.457], ["Cu", 2.098, 2.215, 23.457], ["Cu", 3.36, 0.028, 23.457], ["Cu", 0.835, 0.028, 23.457], ["Cu", 0.835, 2.944, 25.523], ["Cu", -1.691, 2.944, 25.523], ["Cu", -0.428, 0.757, 25.523], ["Cu", 2.098, 0.757, 25.523], ["W", 1.657, 2.963, 14.978], ["W", 4.185, 1.417, 14.976], ["W", 1.734, 0.001, 14.977], ["C", 0.017, 0.001, 13.606], ["C", -0.008, 2.902, 13.606], ["C", 2.517, 1.474, 13.607], ["W", 1.685, 2.916, 12.173], ["W", -0.841, 1.459, 12.173], ["W", 1.683, 0.001, 12.173], ["C", 0.003, 0.0, 10.756], ["C", -0.001, 2.914, 10.756], ["C", 2.524, 1.461, 10.756], ["Cu", 0.662, 0.037, 17.257], ["Cu", 3.368, 0.028, 17.235], ["Cu", 2.202, 2.063, 17.262], ["Cu", -0.336, 2.377, 17.248], ["Cu", 2.09, 0.723, 19.335], ["Cu", -0.444, 0.798, 19.331], ["Cu", -1.68, 2.951, 19.324], ["Cu", 0.886, 2.952, 19.329], ["Cu", 3.358, 1.489, 21.397], ["Cu", 0.839, 1.491, 21.394], ["Cu", -0.418, 3.669, 21.398], ["Cu", 2.108, 3.683, 21.396]]}, "run_times": ["r²SCAN relaxation of a bulk crystal, in our DFT code (2 atoms): 11 s on 16 vCPUs (Intel Xeon).", "r²SCAN relaxation of a bulk crystal, in our DFT code (1 atoms): 5 s on 8 vCPUs (AMD EPYC).", "r²SCAN relaxation of the bulk crystals on their common plane lattice, in our DFT code (2 atoms): 12 s on 16 vCPUs (AMD EPYC).", "search for the stack's forms with the learned potentials PET-MAD-XS and PET-MAD, 2 runs (41 atoms): 131 to 272 s each on 16 vCPUs (AMD EPYC, Intel Xeon).", "r²SCAN relaxation of the stack, in our DFT code, 3 runs (41 atoms): 165 to 274 s each on 16 vCPUs (AMD EPYC, Intel Xeon).", "r²SCAN single point, in our DFT code, 4 runs (20 to 41 atoms): 208 to 691 s each on 16 vCPUs (Intel Xeon).", "r²SCAN relaxation of one of the parted halves, in our DFT code, 2 runs (20 to 21 atoms): 44 to 45 s each on 16 vCPUs (Intel Xeon).", "PBEsol relaxation of a bulk crystal, in our DFT code (2 atoms): 26 s on 16 vCPUs (Intel Xeon).", "PBEsol relaxation of a bulk crystal, in our DFT code (1 atoms): 5 s on 8 vCPUs (AMD EPYC).", "PBEsol single point, in our DFT code, 3 runs (20 to 41 atoms): 109 to 538 s each on 16 vCPUs (AMD EPYC 9755, Intel Xeon).", "RPBE relaxation of a bulk crystal, in our DFT code (2 atoms): 12 s on 16 vCPUs (AMD EPYC).", "RPBE relaxation of a bulk crystal, in our DFT code (1 atoms): 5 s on 8 vCPUs (AMD EPYC).", "RPBE single point, in our DFT code, 3 runs (20 to 41 atoms): 116 to 181 s each on 16 vCPUs (AMD EPYC, Intel Xeon).", "r²SCAN transmission in our DFT code, 4 runs (85 atoms): 43 to 101 s each on one H100.", "PBEsol transmission in our DFT code, 2 runs (85 atoms): 50 to 94 s each on one H100.", "LAK transmission in our DFT code (85 atoms): 664 s on 32 vCPUs (AMD EPYC).", "LAK transmission in our DFT code (85 atoms): 108 s on one H100.", "PBEsol+SOC transmission in our DFT code, 2 runs (85 atoms): 149 to 402 s each on one H100."]}